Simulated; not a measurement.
{"title": "A matched pair for the selective deposition of Ru: Ru(EtCp)₂, with pyridine as the inhibitor, on Ru(0001) and on Al₂O₃", "precursor": "Ru(EtCp)₂ [bis(ethylcyclopentadienyl)ruthenium]", "inhibitor": "pyridine", "co-reactant": "H₂ [hydrogen]", "series": ["Selective deposition: Ru(EtCp)₂ [bis(ethylcyclopentadienyl)ruthenium], after each inhibitor, on two surfaces. The first is bare Ru(0001), and the second is amorphous Al₂O₃ with 7.2 OH per nm²", "Selective deposition: Ru(EtCp)₂ [bis(ethylcyclopentadienyl)ruthenium], after pyridine, on two surfaces. The first is bare Ru(0001), and the second is each member in turn"], "method": "Plane-wave PAW DFT, on periodic slabs. Learned potentials quenched any glass and proposed the poses and paths, and r²SCAN+rVV10 refined the lowest, so it gives the structures, bond lengths and charges. The other functionals' energies are single points on those structures, with hybrids only where the slab has a gap. A lower pose or path may exist, and only a few sorts of first reaction were searched. On a layer those were up to three sorts at what is left of the surface, and one attack on the inhibitor.", "known_errors": "Such calculations failed our test of whether they predict a measured selectivity. A kinetic rule, which we fixed beforehand, turned their energies into a call of growth on one surface, on the other, or with no selectivity. It was right for 22 of 50 published cases (44%), where always saying “no selectivity” is right for 25. Of the 25 selective cases it got 6 and had 3 backwards, and it called 9 of the other 25 selective. Where all the functionals agreed it was right for 19 of 38. On 24 further cases it got 11, as does that same guess. This tests the slabs, the energies and that rule together, and says nothing of any one energy's accuracy. The simpler comparisons of rates that are given here weren't tested themselves, and neither they nor the methods' agreement should be read as a forecast of whether or where a film grows. Each surface is one small, ideal patch, which is taken to stay as it is. A rate is that of the most reactive site that was found, however scarce, so a face with few such sites can seem as reactive as one with many. Steps, grain boundaries, dirt, later reactions, the precursor's decomposition in the gas and the growth of nuclei are left out, so a ratio of first steps' rates isn't a film's selectivity. This method's transition states missed our check against measurements: r²SCAN+rVV10 put 18 of 19, mostly of small molecules on silicon and metals, lower against the gas than experiments do, and was off by 0.38 eV on average (76% of their mean size, or 3.7 decades in a rate at 250 °C), and rev-vdW-DF2 by 0.30 eV (59%). A second check judged r²SCAN+rVV10's mean errors by pass marks that we fixed beforehand. Its measurements are mostly of small molecules, and its desorptions mostly of weakly bound ones, near 200 K. The 55 free-energy barriers to desorption from metals were 22% off, mostly too high, which passes, but is no better than guessing one value for all (rev-vdW-DF2 was 30% off, mostly too low, and misses). Without Au and Ag r²SCAN+rVV10's error is 32%, which would miss. The 31 on bare oxides and graphite were 18% off, which passes (rev-vdW-DF2 was 29% off, and misses). The 20 prefactors of desorption were 1.5 decades off, mostly too high, which only just passes, but is no better than guessing one value for all. The 16 free-energy barriers to a first reaction on metals were 26% off, mostly too low, which misses (rev-vdW-DF2 was 26% off, mostly too low, and misses). The 14 free-energy barriers to a layer's decomposition on metals were 51% off, mostly too high, which misses, and is no better than guessing one value for all (rev-vdW-DF2 was 50% off, and misses). The worst was four times too high, in a perfect layer that left its fragments no free site, and 3 more layers gave no value. The 10 chances that a precursor reacts at a collision were 4.2 decades off, too high in 8, which misses, and is no better than guessing one value for all (rev-vdW-DF2 was 4.0 decades off, too high in 8, and misses). About half of those references are our estimates from the dose that saturates a face, whereas the calculation is for its best site. The 12 chances that H₂ or CH₄ reacts at a collision with a metal were 1.6 decades off, too high in 12, which passes (rev-vdW-DF2 was 1.0 decades off, too high in 10, and passes). The 43 full layers' densities were 27% off, which misses. On metals the outcome was right for 42 of 43 molecules that react on heating, and 18 of 27 that leave whole, which misses. Another 5 of its slowest cases hadn't ended. No rate was checked for a precursor of Mo, Ru or Hf, on a native oxide, or for any precursor on a layer. The Al₂O₃ slab isn't in its lowest form. The values here count from the slab as it was prepared, unless they say otherwise.", "definitions": "Energies are electronic ones, in eV, with no zero-point term. A binding energy, a top and a reaction energy count from the surface and the molecule apart, and are negative where they lie lower. A reaction's top is its highest saddle, or what stands in for one, and its products may lie higher still. Its barrier is that top above the whole molecule's bound state, as it's given. No barrier was searched between that state and the gas or a path's start, so the desorption barrier is taken as the binding's size. A reaction's values are those of the site where its path was followed, and its product may lie lower at another. A table of the fastest reaction's rates takes each method's own fastest at each temperature. But on a layer each reaction's way in from the gas was followed too, and gives the top where it's the harder step. A layer's loss counts from the intact layer, with any co-reactant apart. It's that of one of the better-held molecules, so a weaker one may go sooner, and the last ones later. A method that has no value for it is given r²SCAN+rVV10's in the fates. Those and the uptakes are a freshly dosed layer's, before any co-reactant. A star marks what is bound to the surface, and ·H a molecule or ligand that has taken up a hydrogen.", "rates": {"about": "Rates are by transition-state theory, from each named method's energies on r²SCAN+rVV10's structures, with a value for each temperature. The spread is the range of the methods' logarithms. rev-vdW-DF2 and optB88-vdW are close kin, so their agreement shows little. Gases are ideal, with their translation, rigid rotation, symmetry number and spin. Calculated vibrations are r²SCAN+rVV10's harmonic ones, of the whole molecule and of the surface's light atoms that it engages. A small imaginary one counts as real, and any under 50 cm⁻¹ is raised to that. Estimated vibrations come from a rule of ours, which turns a gas's rigid motions into soft vibrations and is fitted to calculated ones, so their prefactors are only typical ones. On 919 calculated states, most of them outside that fit, it misses the free energy's thermal part by 12% on average (about 13-fold in a rate at 280 °C), and by far more with bulky ligands, so it's shifted to match a like calculated state where there is one. For a bulky precursor that is bonded or reacting on an insulator's layer, that shift instead comes from fits of ours to how tightly its structure is held, made on about 4,000 calculated states. With each face left out in turn, they miss those states' thermal part by 5% on average (about threefold in a rate at 250 °C). They're less sure in the most crowded states, and at a top that is no saddle. On a conductor's layer the same fits are used, and are less sure, since they were made on insulators. They're corrected there by half of their mean miss on the clean face, for that precursor or else for others. Every site is taken to cover 0.2 nm², to match the calculated one, to ignore its neighbours and to trap each molecule that strikes it while it's empty. Desorption follows from that by detailed balance. “At once” marks a constant over kT/h, about 10¹³ s⁻¹, where this theory fails and no spread is given. A reaction's rate is how fast an unreacted site is converted for good, if that were its only reaction. A product can fall back until its by-product leaves, or until a further step uses it up, which is assumed to take a second. Only the time that a site spends unreacted is counted, so a rate can exceed that step's. A layer's group that leaves as a molecule counts as lost only once it's in the gas. An H atom that splits off an arriving molecule on a metal is assumed not to return. The rate includes the wait for a molecule, so it can't exceed the collisions, and methods that all reach that limit may still differ on the barrier. Tunnelling, other conformers and a weakly bound molecule's free gliding are left out, so the spread isn't the whole error. These are single steps on an ideal face, and not rates of growth.", "celsius": [150, 250, 350], "pressures_Pa": {"precursor": 10, "inhibitor": 100, "co-reactant": 100}}, "surfaces": {"Ru(0001)": {"is": "bare Ru(0001)", "work_function_eV": {"r²SCAN+rVV10": 5.15}}, "Al₂O₃": {"is": "amorphous Al₂O₃ with 7.2 OH per nm²", "note": "This is one patch of 1.1 nm² of one glass, whose sites differ from each other and from other patches'.", "slab's_band_edges_from_the_vacuum_eV": {"r²SCAN+rVV10": {"highest_filled": -6.72, "lowest_empty": -2.14}, "HSE06-D3(BJ)": {"highest_filled": -7.6, "lowest_empty": -1.92}}}}, "precursor_on_the_clean_surfaces": {"Ru(0001)": {"cell": "1.01 nm², 64 atoms before the gas, 3×3 k-points and 510 eV", "doubts": ["Some of these results are doubtful; see the notes after them."], "whole_molecule": {"held_by": "3 bonds between its Ru and the face's Ru and 5 bonds between its C and the face's Ru", "shortest_distances_Å": {"its Ru to the face's Ru": 2.56, "its C to the face's Ru": 2.14}, "its_most_stretched_bond": "Ru–C, by 114%", "bader_charge_of_the_bound_molecule_e": -0.38, "binding_energy_eV": {"r²SCAN+rVV10": -3.15, "rev-vdW-DF2": -2.7, "optB88-vdW": -2.62, "spread": "0.53 eV (17%)"}, "vibrations": "calculated", "desorption": {"log10_prefactor_per_second_at_250_C": 18.1, "log10_rate_constant_per_second": {"r²SCAN+rVV10": [-20.3, -13.0, -8.0], "rev-vdW-DF2": [-15.0, -8.6, -4.3], "optB88-vdW": [-14.0, -7.9, -3.7], "spread": [6.3, 5.1, 4.3]}}}, "fastest_reaction_by_r²SCAN+rVV10_at_250_C": {"equation": "Ru(EtCp)₂ → C₁₄H₁₇Ru* + H*, by C–H scission", "doubts": ["Its top is the highest structure on the lowest way through all that DFT's search calculated, and may be no true saddle.", "Some of these results are doubtful; see the notes after them."], "sort": "scission of one of its C–H bonds", "lengths_at_its_top_Å": {"C–H, parting": 1.44}, "bader_charge_of_the_gas's_atoms_at_its_end_e": -0.59, "reaction_energy_eV": {"r²SCAN+rVV10": -3.94, "rev-vdW-DF2": -3.44, "optB88-vdW": -3.31, "spread": "0.63 eV (16%)"}, "vibrations": "calculated", "log10_prefactor_per_second_at_250_C": 13.0, "notes_on_the_results": {"doubts": ["An approximate top stands in for its transition state, so its rate is rough.", "On its path the molecule comes near its periodic image, so the values include that contact."]}}, "other_reactions": [{"equation": "Ru(EtCp)₂ → Ru(EtCp)* + EtCp*", "no_result": "DFT followed it, but its top, its product or its rate was unsound, so its values are left out. As calculated it wasn't clearly faster than those that are given, though it might be."}], "notes_on_the_results": {"doubts": ["The bound molecule comes within 2.3 Å of its periodic image, so its energy includes that contact.", "The bound molecule has a bond far longer than in the gas (Ru–C, by 114%), so it's only loosely called whole. Its binding, and the barriers that count from it, are those of a molecule that has already opened or partly come apart."]}}, "Al₂O₃": {"cell": "1.11 nm², 111 atoms before the gas, 1×1 k-points and 540 eV", "doubts": ["Some of these results are doubtful; see the notes after them."], "whole_molecule": {"held_by": "no bond or hydrogen bond, going by distances", "shortest_distances_Å": {"its Ru to the face's H": 2.82}, "bader_charge_of_the_bound_molecule_e": 0.03, "binding_energy_eV": {"r²SCAN+rVV10": -1.15, "rev-vdW-DF2": -0.99, "optB88-vdW": -1.34, "HSE06-D3(BJ)": -1.28, "ωB97M-V": -1.24, "spread": "0.35 eV (30%)"}, "vibrations": "calculated", "desorption": {"log10_prefactor_per_second_at_250_C": 17.8, "log10_rate_constant_per_second": {"r²SCAN+rVV10": [5.5, 7.8, 9.4], "rev-vdW-DF2": [7.3, 9.4, 10.7], "optB88-vdW": [3.2, 6.0, 7.9], "HSE06-D3(BJ)": [3.9, 6.6, 8.4], "ωB97M-V": [4.3, 6.9, 8.7], "spread": [4.1, 3.4, 2.8]}}}, "fastest_reaction_by_r²SCAN+rVV10_at_250_C": {"equation": "O–H* + Ru(EtCp)₂ → O–Ru(EtCp)* + EtCpH", "sort": "exchange of its EtCp with the face's O–H", "lengths_at_its_top_Å": {"O–H, parting": 1.93, "H–C, forming": 1.12, "Ru–O, forming": 3.01}, "reaction_energy_with_the_by_product_in_the_gas_eV": {"r²SCAN+rVV10": 1.49, "rev-vdW-DF2": 1.57, "optB88-vdW": 1.25, "HSE06-D3(BJ)": 1.44, "ωB97M-V": 1.45, "spread": "0.32 eV (21%)"}, "desorption_barrier_of_the_by_product_eV": {"r²SCAN+rVV10": 1.17, "rev-vdW-DF2": 1.15, "optB88-vdW": 1.24, "HSE06-D3(BJ)": 0.94, "ωB97M-V": 0.93, "spread": "0.31 eV (26%)"}, "vibrations": "calculated", "log10_prefactor_per_second_at_250_C": 11.4}, "notes_on_the_results": {"doubts": ["One of the face's protons moved to, or well towards, another atom under the bound molecule. The binding includes that, and no barrier to it was searched for."]}}}, "inhibitor_on_the_clean_surfaces": {"Ru(0001)": {"cell": "1.01 nm², 64 atoms before the gas, 3×3 k-points and 510 eV", "whole_molecule": {"held_by": "1 bond between its N and the face's Ru and 4 bonds between its C and the face's Ru", "shortest_distances_Å": {"its N to the face's Ru": 2.08, "its C to the face's Ru": 2.15}, "its_most_stretched_bond": "C–N, by 4%", "bader_charge_of_the_bound_molecule_e": -0.53, "binding_energy_eV": {"r²SCAN+rVV10": -2.79, "rev-vdW-DF2": -2.39, "optB88-vdW": -2.14, "spread": "0.65 eV (23%)"}, "vibrations": "calculated", "desorption": {"log10_prefactor_per_second_at_250_C": 17.9, "log10_rate_constant_per_second": {"r²SCAN+rVV10": [-15.4, -9.0, -4.7], "rev-vdW-DF2": [-10.6, -5.1, -1.4], "optB88-vdW": [-7.6, -2.7, 0.6], "spread": [7.8, 6.3, 5.3]}}}, "fastest_reaction_by_r²SCAN+rVV10_at_250_C": {"equation": "pyridine → C₅H₄N* + H*, by C–H scission", "doubts": ["Some of these results are doubtful; see the notes after them."], "sort": "scission of one of its C–H bonds", "lengths_at_its_top_Å": {"C–H, parting": 1.62}, "bader_charge_of_the_gas's_atoms_at_its_end_e": -0.96, "reaction_energy_eV": {"r²SCAN+rVV10": -2.65, "rev-vdW-DF2": -2.24, "optB88-vdW": -1.93, "spread": "0.72 eV (27%)"}, "vibrations": "calculated", "log10_prefactor_per_second_at_250_C": 12.8, "notes_on_the_results": {"doubts": ["By r²SCAN+rVV10 at 250 °C its H could return within a second, so its rate holds only if that H is carried off."]}}}, "Al₂O₃": {"cell": "1.11 nm², 111 atoms before the gas, 1×1 k-points and 540 eV", "doubts": ["Some of these results are doubtful; see the notes after them."], "whole_molecule": {"held_by": "1 bond between its N and the face's Al", "shortest_distances_Å": {"its N to the face's Al": 2.04}, "bader_charge_of_the_bound_molecule_e": 0.01, "binding_energy_eV": {"r²SCAN+rVV10": -1.47, "rev-vdW-DF2": -1.34, "optB88-vdW": -1.48, "HSE06-D3(BJ)": -1.47, "ωB97M-V": -1.49, "spread": "0.15 eV (10%)"}, "vibrations": "calculated", "desorption": {"log10_prefactor_per_second_at_250_C": 17.1, "log10_rate_constant_per_second": {"r²SCAN+rVV10": [1.3, 4.3, 6.3], "rev-vdW-DF2": [2.8, 5.6, 7.4], "optB88-vdW": [1.1, 4.2, 6.3], "HSE06-D3(BJ)": [1.3, 4.3, 6.4], "ωB97M-V": [1.0, 4.1, 6.2], "spread": [1.8, 1.5, 1.2]}}}, "reactions": "None was found, of the sorts that are searched.", "notes_on_the_results": {"doubts": ["One of the face's protons moved to, or well towards, another atom under the bound molecule. The binding includes that, and no barrier to it was searched for."]}}}, "inhibitor_layers": {"Ru(0001)": {"form": "a layer of C₅H₄N from pyridine, held by C–Ru and N–Ru bonds (pyridine → C₅H₄N* + ½ H₂)", "molecules_in_the_cell": 8, "molecules_per_nm2": 5.1, "height_Å": 5.2, "bonds_to_the_face": {"N–Ru": {"for_each_molecule": 1.2, "mean_Å": 2.16}, "C–Ru": {"for_each_molecule": 1.4, "mean_Å": 2.13}}, "share_of_the_face_hidden_from_above": 0.98, "widest_opening_from_above_Å": 0.4, "widest_opening_with_one_missing_Å": 1.7, "energy_of_adding_the_first_eV": {"r²SCAN+rVV10": -1.98, "rev-vdW-DF2": -1.7, "optB88-vdW": -1.46, "spread": "0.52 eV (26%)"}}, "Al₂O₃": {"form": "a layer of whole pyridine molecules (pyridine → pyridine*)", "doubts": ["Some of these results are doubtful; see the notes after them."], "molecules_in_the_cell": 1, "molecules_per_nm2": 0.9, "height_Å": 4.3, "bonds_to_the_face": {"N–Al": {"for_each_molecule": 1.0, "mean_Å": 2.04}}, "share_of_the_face_hidden_from_above": 0.2, "widest_opening_from_above_Å": 8.3, "face's_protons_left_in_the_cell": {"O–H": 8}, "energy_of_adding_the_first_eV": {"r²SCAN+rVV10": -1.46, "rev-vdW-DF2": -1.35, "optB88-vdW": -1.49, "HSE06-D3(BJ)": -1.44, "ωB97M-V": -1.48, "spread": "0.14 eV (10%)"}, "notes_on_the_results": {"doubts": ["The layer that we call full hides 20% of the face, not counting the face's own groups, and has an opening 8.3 Å wide. One more molecule can be added, and only our criterion on its energy stops the layer there."]}}}, "precursor_on_a_full_layer": {"Ru(0001)": {"cell": "1.57 nm², with 180 atoms in the slab and its layer, 2×2 k-points and a cutoff of 510 eV", "not_searched": ["The clean face's reaction Ru(EtCp)₂ → Ru(EtCp)* + EtCp* wasn't searched here."], "whole_molecule": {"held_by": "no bond or hydrogen bond, going by distances", "shortest_distances_Å": {"its C to an inhibitor's H": 2.68}, "height_of_its_Ru_above_the_undisturbed_layer's_highest_heavy_atom_Å": 3.9, "bader_charge_of_the_bound_molecule_e": 0.01, "binding_energy_eV": {"r²SCAN+rVV10": -0.63, "rev-vdW-DF2": -0.54, "optB88-vdW": -0.78, "spread": "0.24 eV (38%)"}, "vibrations": "estimated", "desorption": {"log10_rate_constant_per_second": {"r²SCAN+rVV10": [12.1, "at once", "at once"], "rev-vdW-DF2": ["at once", "at once", "at once"], "optB88-vdW": [10.3, 11.8, 12.8]}}}}, "Al₂O₃": "It wasn't calculated, since this layer isn't shown to stay at any of these temperatures, by any of the methods."}, "precursor_on_a_layer_with_one_molecule_missing": {"Ru(0001)": {"cell": "1.57 nm², with 170 atoms in the slab and its layer, 2×2 k-points and a cutoff of 510 eV", "not_searched": ["The clean face's reaction Ru(EtCp)₂ → Ru(EtCp)* + EtCp* wasn't searched here."], "whole_molecule": {"held_by": "no bond or hydrogen bond, going by distances", "shortest_distances_Å": {"its Ru to an inhibitor's H": 3.06}, "height_of_its_Ru_above_the_undisturbed_layer's_highest_heavy_atom_Å": 3.3, "bader_charge_of_the_bound_molecule_e": 0.0, "binding_energy_eV": {"r²SCAN+rVV10": -0.69, "rev-vdW-DF2": -0.58, "optB88-vdW": -0.81, "spread": "0.23 eV (33%)"}, "vibrations": "estimated", "desorption": {"log10_prefactor_per_second_at_250_C": 18.2, "log10_rate_constant_per_second": {"r²SCAN+rVV10": [11.3, 12.7, "at once"], "rev-vdW-DF2": [12.7, "at once", "at once"], "optB88-vdW": [9.9, 11.5, 12.6], "spread": [2.8, null, null]}}}, "fastest_reaction_by_r²SCAN+rVV10_at_250_C": {"equation": "Ru(EtCp)₂ → C₁₄H₁₇Ru* + H*, by C–H scission", "doubts": ["Some of these results are doubtful; see the notes after them."], "sort": "scission of one of its C–H bonds", "lengths_at_its_top_Å": {"C–H, parting": 1.61}, "reaction_energy_eV": {"r²SCAN+rVV10": 0.35, "rev-vdW-DF2": 0.67, "optB88-vdW": 0.61, "spread": "0.32 eV (91%)"}, "vibrations": "estimated", "log10_prefactor_per_second_at_250_C": 12.5, "notes_on_the_results": {"doubts": ["By r²SCAN+rVV10 at 250 °C its H could return within a second, so its rate holds only if that H is carried off.", "The search met a form of the layer that lies 0.22 eV below the one that it was given, and its energies count from that.", "The search moved inhibitors by up to 1.6 Å across the face, and the energies include that. No barrier to those moves was calculated, so the layer may block more than this shows."]}}, "notes_on_the_results": {"doubts": ["The search met a form of the layer that lies 0.22 eV below the one that it was given, and its energies count from that."]}}, "Al₂O₃": "It wasn't calculated, since this layer isn't shown to stay at any of these temperatures, by any of the methods."}, "comparison": {"about": "These are calculated steps on ideal slabs, and no forecast of whether or where a film grows, even where the methods agree. A rule that we built on such steps called 22 of 50 published cases of selective deposition rightly (44%), where always saying “no selectivity” gets 25. What follows comes from the same states as the rates above. The precursor's uptake is how often an empty site gains it for at least a second. Where the bound molecule stays that long, every collision is assumed to count, less any that a calculated saddle before that state turns back. Otherwise it's the collisions times the chance of its likeliest reaction that leaves its central atom there. It has a range where a product can fall back or carry that atom off, or where the whole molecule, if it ignored its neighbours, would fill most sites but leaves within a second, as the further step that uses that state up takes a second or no time. Where r²SCAN+rVV10 has a by-product leave within that second, its calculated exit is the further step, and gives no range. By our own criterion the inhibitor stays where a lone molecule takes the layer's form within 100 s at 100 Pa, and then can't return to the gas within a second. A form that loses an H to a metal, or an acidic one to a bare metallic nitride's N or a metal's adsorbed O (whose hop to the metal is assumed), stays instead unless it's over 0.2 eV uphill in free energy, with that H adsorbed or gone as H₂ at 0.1 Pa, and always where we lack the H's energy. The layer is then taken to be complete, unless heat removes one of its molecules, or takes one over the top of a scission on a metal (other than a β hydrogen's), within a second, which may only thin it, and the precursor then has no rate. Nor has it where a form that wouldn't last crosses such a top, or loses one of two fragments other than H, sooner than it returns to the gas. Otherwise, where no form stays the surface is taken to be clean, though a few molecules may still break there, and where only another form does, whose layer wasn't calculated, the precursor has no rate. A layer is full by our own cut-off on what a further molecule gains, and a missing molecule's site is as it was before the inhibitor came. Further bonds, cross-links and reactions of a molecule's leftover ligands are left out, and only a few sorts of loss were searched. A form that has given off a by-product is assumed not to return, though on a hydroxylated oxide it might, by taking a neighbouring OH's proton.", "the_inhibitor's_fate": {"Ru(0001)": {"note": "These leave out its decomposition, which has no calculated rate.", "r²SCAN+rVV10": ["stays unless it decomposes", "stays unless it decomposes", "stays unless it decomposes"], "rev-vdW-DF2": ["stays unless it decomposes", "stays unless it decomposes", "stays unless it decomposes"], "optB88-vdW": ["stays unless it decomposes", "stays unless it decomposes", "stays unless it decomposes"]}, "Al₂O₃": {"r²SCAN+rVV10": ["doesn't stay", "doesn't stay", "doesn't stay"], "rev-vdW-DF2": ["doesn't stay", "doesn't stay", "doesn't stay"], "optB88-vdW": ["doesn't stay", "doesn't stay", "doesn't stay"], "HSE06-D3(BJ)": ["doesn't stay", "doesn't stay", "doesn't stay"], "ωB97M-V": ["doesn't stay", "doesn't stay", "doesn't stay"]}}, "log10_of_the_precursor's_uptake_on_Ru(0001)_over_that_on_Al₂O₃": {"without the inhibitor": {"r²SCAN+rVV10": [17.6, 15.4, 13.9], "rev-vdW-DF2": [18.5, 16.1, 14.5], "optB88-vdW": ["0.0 to 14.1", 12.2, 11.2], "spread": [18.5, 3.9, 3.3]}}, "at_250_C": {"the inhibitor": "By r²SCAN+rVV10, on Ru(0001) the inhibitor stays unless it decomposes, and on Al₂O₃ it doesn't stay. On Ru(0001) no rate is given for the layer's loss by heat or H₂. The film's own surface is like Ru(0001), so in this model further doses of the inhibitor would fare on the film as they do there.", "without the inhibitor": "By r²SCAN+rVV10, on Ru(0001) the precursor binds by 3.2 eV and stays, and is assumed to be taken up at every collision, which is an upper limit, as any barrier on its way in is left out. On Ru(0001) its bound state already has a bond far longer than in the gas, and so is partly reacted. On Al₂O₃ the precursor is taken up by reacting (O–H* + Ru(EtCp)₂ → O–Ru(EtCp)* + EtCpH), at under 10^-10 s⁻¹. Its calculated uptake is at least tenfold faster on Ru(0001) by all 3 methods."}}, "run_times": {"about": "Measured hours of all the calculations that this pair draws on, most of which other records share. A card is a GPU.", "programs": ["dft", "dft", "PET-MAD-S 1.6.0", "simple-dftd3 1.7"], "r²SCAN+rVV10": {"core_hours": 1617.66, "card_hours": 0.26}, "rev-vdW-DF2": {"core_hours": 164.51}, "optB88-vdW": {"core_hours": 159.21}, "HSE06-D3(BJ)": {"core_hours": 0.21, "card_hours": 0.06}, "ωB97M-V": {"core_hours": 0.47, "card_hours": 0.11}, "searches, and other runs": {"core_hours": 490.18, "card_hours": 0.22}}}